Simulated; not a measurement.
{"formula": "HfTa2Ga2", "space_group": "P4/mbm", "property": "electric field gradients and quadrupole couplings", "method": {"name": "r²SCAN", "program": "dft", "known_error": "In our tests on 74 crystals, 83 quadrupole couplings of various elements lay typically 10% from the measured ones, and within 25% four times in five, though small ones can be far off."}, "notes": ["The gradients are for atoms at rest. Vzz is the tensor's principal value of largest size. A coupling is the size of eQVzz/h, for the isotope's tabulated quadrupole moment Q (Stone, IAEA, INDC(NDS)-0833, 2021).", "Spin–orbit coupling is left out, which can move the gradients at and beside Hf and Ta. In our tests it moved some heavy elements' by next to nothing, and Bi's in Bi₂Se₃ by over half."], "caution": "Some of these results are doubtful; see the notes after them.", "structure": {"cell": {"a": 7.029, "c": 3.48}, "sites": [["Hf", "2a", 0, 0, 0], ["Ta", "4h", 0.174, 0.674, 0.5], ["Ga", "4g", 0.3754, 0.8754, 0]], "relaxed_in": "r²SCAN", "starting_structure": "a calculated one from the Alexandria database"}, "values": {"sites": {"Hf": {"Vzz_1e21_V_per_m2": -2.61, "asymmetry": 0.0, "isotope": "177Hf", "quadrupole_coupling_size_MHz": 213, "highest_NQR_line_MHz": 45.6}, "Ta": {"Vzz_1e21_V_per_m2": -6.53, "asymmetry": 0.43, "isotope": "181Ta", "quadrupole_coupling_size_MHz": 501, "highest_NQR_line_MHz": 105}, "Ga": {"Vzz_1e21_V_per_m2": -2.08, "asymmetry": 0.04, "Vzz_axis": "at right angles to c", "isotope": "69Ga", "quadrupole_coupling_size_MHz": 8.59, "highest_NQR_line_MHz": 4.3}}}, "ground_state": {"method": "r²SCAN", "program": "dft", "energy_above_hull_meV_per_atom": 70, "magnetic_order": "none"}, "notes_on_the_results": {"notes": ["Among the atoms of Ga, Vzz lies along 2 different directions.", "By Löwdin's projections, Ga's p orbital along the axis of Vzz holds 0.92 electrons, and the two across it 0.83 each on average. These counts move charge from anions to cations, so they compare only between sites with like neighbours, and to about 0.03 electron. In our tests an imbalance of under 0.2 electron followed the gradient poorly.", "At Hf and Ta, a coarser mesh of k-points may change the gradient by up to a quarter, or by 0.04 × 10²¹ V/m² where it is small."]}, "run_times": {"this_property": ["r²SCAN single point with electric field gradients (10 atoms, 2,352 k-points): 37 s on 16 vCPUs (Intel Xeon).", "r²SCAN single point with electric field gradients (10 atoms, 1,078 k-points): 48 s on 4 vCPUs (Intel Xeon).", "r²SCAN single point (10 atoms, 504 k-points): 38 s on 4 vCPUs (Intel Xeon).", "Together these used 16 vCPU-minutes."]}}